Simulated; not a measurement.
{"formula": "Sc2Mn4Cu3C3", "space_group": "C2/c", "property": "electric field gradients and quadrupole couplings", "method": {"name": "r²SCAN", "program": "dft", "known_error": "In our tests on 74 crystals, none a known magnet or with a U, 83 quadrupole couplings lay typically 10% from the measured ones, but small ones can be far off, and in four salts with nearly degenerate d orbitals Fe's Mössbauer splittings were mostly 1.6 to 3 times too large."}, "notes": ["The gradients are for atoms at rest. Vzz is the tensor's principal value of largest size. A coupling is the size of eQVzz/h, for the isotope's tabulated quadrupole moment Q (Stone, IAEA, INDC(NDS)-0833, 2021). A site's number counts its element's sites in the structure's order.", "The gradients are those of the magnetic state, whose order, uneven filling of the orbitals or slight distortion can give a site a gradient or an asymmetry that the structure's symmetry forbids. Where it makes a site's atoms differ, the largest is given. An NQR line leaves out the hyperfine field of that order, which would split it.", "The remaining notes are on the crystal's structure and ground state.", "r²SCAN can give a metal moments that are too large, or that the real one lacks, and can choose the wrong order."], "caution": "Some of these results are doubtful; see the notes after them.", "values": {"sites": {"Sc": {"Vzz_1e21_V_per_m2": 1.98, "asymmetry": 0.49, "isotope": "45Sc", "quadrupole_coupling_size_MHz": 10.5, "highest_NQR_line_MHz": 2.2}, "Mn1": {"Vzz_1e21_V_per_m2": 1.4, "asymmetry": 0.99, "isotope": "55Mn", "quadrupole_coupling_size_MHz": 11.1, "highest_NQR_line_MHz": 2.95}, "Mn2": {"Vzz_1e21_V_per_m2": -1.23, "asymmetry": 0.98, "isotope": "55Mn", "quadrupole_coupling_size_MHz": 9.79, "highest_NQR_line_MHz": 2.6}, "Cu1": {"Vzz_1e21_V_per_m2": 4.02, "asymmetry": 0.26, "Vzz_axis": "along b", "isotope": "63Cu", "quadrupole_coupling_size_MHz": 21.4, "highest_NQR_line_MHz": 10.8}, "Cu2": {"Vzz_1e21_V_per_m2": 4.28, "asymmetry": 0.25, "Vzz_axis": "at 56° to its shortest bond (to Cu)", "isotope": "63Cu", "quadrupole_coupling_size_MHz": 22.8, "highest_NQR_line_MHz": 11.5}, "C1": {"Vzz_1e21_V_per_m2": 0.38, "asymmetry": 0.88}, "C2": {"Vzz_1e21_V_per_m2": 0.54, "asymmetry": 0.1}}}, "structure": {"cell": {"a": 8.824, "b": 5.107, "c": 12.861, "beta": 103.69}, "sites": [["Sc", "8f", 0.0406, 0.0804, 0.883], ["Mn", "8f", 0.1096, 0.406, 0.0778], ["Mn", "8f", 0.228, 0.4208, 0.4216], ["Cu", "4e", 0, 0.4281, 0.25], ["Cu", "8f", 0.2435, 0.1561, 0.2525], ["C", "4c", 0.25, 0.25, 0], ["C", "8f", 0.0878, 0.2641, 0.5004]], "relaxed_in": "r²SCAN", "starting_structure": "a calculated one from the Open Quantum Materials Database"}, "ground_state": {"method": "r²SCAN", "program": "dft", "energy_above_hull_meV_per_atom": 72, "magnetic_order": "antiferromagnetic"}, "notes_on_the_results": {"notes": ["By Löwdin's projections, Cu1's d orbitals hold 9.72 electrons, and dxy + dx²−y² − (dxz + dyz)/2 − dz² is −0.01, with z along the axis of Vzz; Cu2's d orbitals hold 9.71 electrons, and dxy + dx²−y² − (dxz + dyz)/2 − dz² is −0.01, with z along the axis of Vzz. These counts move charge from anions to cations, so they compare only between sites with like neighbours, and to about 0.03 electron. A positive imbalance makes Vzz more positive, but uneven p orbitals, which aren't counted, often outweigh it.", "At Sc, Mn1, Mn2, C1 and C2, a coarser mesh of k-points may change the gradient by up to a quarter, or by 0.04 × 10²¹ V/m² where it is small.", "Where the asymmetry is near 1, Vzz's sign and axis say little."]}, "run_times": {"this_property": ["r²SCAN single point with electric field gradients, 2 runs (24 atoms, spin-polarised): 5.4 min (300 k-points) and 8.8 min (672 k-points) on 16 vCPUs (AMD EPYC).", "r²SCAN single point (24 atoms, 300 k-points, spin-polarised): 4.1 min on 16 vCPUs (AMD EPYC).", "Together these used 4.9 vCPU-hours."]}}